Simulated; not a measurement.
{"material": "amorphous B₇₄H₁₂C₇N₇ at 2.340 g/cm³", "family": "covalent amorphous films", "design": {"base": "B", "second": "N", "second_percent": 7, "third": "H", "third_percent": 12, "fourth": "C", "fourth_percent": 7, "packing": 93}, "nominal_atomic_percent": {"B": 74.0, "C": 7.0, "H": 12.0, "N": 7.0}, "method": "One cell of this glass, which learned potentials quenched from the melt and DFT then relaxed. One cell's values scatter about the glass's. Springs hindered gas molecules from forming while it was hot, and where there is Si they also hinder any O from bonding to C or H. The density is an input. So fast a quench leaves far more dangling bonds than a real film has, and the composition may really crystallise or unmix. VASP then calculated the cells in r²SCAN+rVV10 at one k-point, without spin. A cell counts as relaxed if no force is over 0.15 eV/Å. A learned potential proposes how the ions follow a strain or a field, and directions in which it slides are pinned. That can leave one cell's modulus a fifth too high. The moduli are Voigt's averages, an upper bound. Neighbours are counted within 0.4 Å of the sum of their covalent radii but not across four-membered rings, and their means are over the atoms other than hydrogen. The mean bond length averages each kind of bond's median, and leaves out bonds to hydrogen. The formation energy is from the elements' crystals and molecules, whose runs had their own cutoff and k-meshes, with no correction. The electrons' responses are plain r²SCAN's. The spectrum is of independent electrons on a finer mesh, with the empty bands raised by HSE06's shift. The index is at 633 nm, from ε∞ in a finite field, with that spectrum's dispersion. A defect's absorption can pull a cell's index below √ε∞.", "check_against_measurements": {"summary": "Against measurements on deposited films, at their measured densities, this method's mean error, and its root-mean-square error in a change, were: Young's modulus 15% high and 31% (9 cases, and 4 with no value); index 31% high and 76% (10 cases, and 7 with no value); dielectric constant κ 4% low and 23% (13 cases, and 1 with no value). Over amorphous materials of all sorts, they were 1% high and 2% for 50 bond lengths, and 1% high and 13% for 53 coordination numbers. The index did no better than predicting no change. No formation energy or thermal conductivity was compared.", "properties": {"Young's modulus": {"bar": "missed, with an error in a change of 31%, against a bar of 22% and 143% for predicting no change", "least_change_taken_as_resolved": "37%"}, "dielectric constant κ": {"bar": "missed, with an error in a change of 23%, against a bar of 15% and 40% for predicting no change", "least_change_taken_as_resolved": "27%"}, "mean bond length": {"bar": "missed, with an error in a change of 2.7% among films, against a bar of 2% and 22% for predicting no change", "least_change_taken_as_resolved": "4%"}, "mean coordination number": {"bar": "missed, with an error in a change of 13% (15% among films), against a bar of 10% and 69% for predicting no change", "least_change_taken_as_resolved": "17%"}}, "failed": {"refractive index": "an error in a change of 76%, against a bar of 3.5% and 18% for predicting no change"}}, "atoms_in_the_cell": {"B": 81, "C": 8, "H": 13, "N": 8}, "density_g_per_cm3": 2.34, "youngs_modulus_gpa": 325.194, "mean_coordination": 5.351, "mean_bond_length_angstrom": 1.74, "formation_energy_ev_per_atom": 0.062, "pressure_gpa": 1.678, "bulk_modulus_gpa": 182.035, "shear_modulus_gpa": 135.243, "failures": [], "structure_from_the_learned_potential": {"cubic_cell_side_angstrom": 9.199, "positions_angstrom": {"B": [[3.336, 9.05, 6.371], [5.721, 2.913, 7.157], [0.911, 6.057, 2.406], [2.792, 0.806, 2.145], [3.569, 2.204, 2.828], [7.996, 4.435, 0.795], [9.044, 0.611, 2.348], [0.25, 2.485, 7.512], [0.745, 7.815, 3.211], [2.108, 7.422, 0.122], [3.31, 4.605, 8.207], [3.7, 0.384, 0.637], [0.452, 4.449, 4.987], [6.989, 5.241, 2.039], [5.311, 2.379, 2.283], [2.075, 7.423, 2.178], [6.165, 7.026, 2.037], [3.424, 7.589, 3.402], [3.767, 5.491, 5.334], [2.145, 8.841, 3.215], [3.77, 3.196, 9.084], [2.292, 2.564, 1.739], [4.656, 0.308, 5.148], [0.002, 2.221, 9.135], [9.045, 5.918, 5.334], [6.283, 4.374, 0.617], [1.007, 1.119, 6.681], [8.08, 2.383, 2.536], [0.742, 3.067, 2.376], [4.527, 0.796, 2.293], [1.188, 6.955, 5.388], [2.536, 6.268, 6.369], [1.298, 8.611, 4.864], [3.834, 3.709, 5.344], [1.042, 3.465, 6.305], [4.021, 8.029, 9.027], [5.446, 7.155, 0.416], [6.996, 6.879, 8.497], [2.703, 1.262, 6.962], [5.727, 5.636, 8.837], [6.887, 8.092, 0.724], [4.666, 8.835, 3.558], [2.707, 6.668, 4.705], [1.507, 4.28, 3.523], [2.833, 2.935, 4.155], [2.299, 6.016, 1.324], [2.043, 5.679, 8.882], [4.061, 6.047, 3.707], [5.324, 6.409, 5.056], [2.056, 1.236, 0.694], [7.201, 4.782, 8.463], [8.698, 5.915, 1.461], [1.001, 5.377, 6.607], [5.395, 5.67, 1.342], [8.18, 1.285, 1.006], [2.614, 4.355, 6.641], [2.953, 7.342, 7.684], [8.829, 1.428, 4.89], [3.908, 3.411, 1.638], [3.909, 5.132, 2.048], [1.011, 5.883, 4.08], [5.788, 8.178, 4.779], [5.25, 7.258, 3.402], [8.482, 7.278, 0.346], [3.291, 4.549, 3.783], [5.538, 1.252, 0.887], [6.42, 2.322, 4.744], [7.971, 2.653, 6.808], [5.339, 2.985, 0.664], [7.851, 7.384, 1.923], [3.112, 1.693, 8.594], [2.904, 4.541, 0.71], [2.486, 2.677, 5.856], [3.117, 8.662, 4.697], [4.239, 0.501, 8.067], [8.609, 5.689, 8.88], [5.023, 2.024, 8.434], [1.083, 2.92, 4.521], [0.522, 0.474, 0.54], [5.49, 7.74, 6.418], [1.388, 1.477, 8.294]], "C": [[6.55, 2.857, 3.218], [8.721, 3.066, 1.173], [0.559, 8.177, 9.123], [0.073, 1.8, 3.422], [6.877, 0.499, 0.493], [7.011, 4.218, 3.223], [4.295, 8.22, 7.345], [5.159, 2.901, 5.727]], "H": [[7.551, 7.188, 6.469], [7.577, 4.504, 4.101], [5.044, 4.754, 7.054], [6.993, 4.37, 6.396], [6.253, 5.677, 5.098], [6.948, 0.609, 8.604], [0.672, 4.304, 8.255], [7.993, 8.488, 3.675], [7.954, 6.356, 5.257], [0.481, 8.266, 8.033], [6.959, 8.426, 4.738], [7.258, 8.557, 7.255], [4.433, 6.16, 7.335]], "N": [[4.68, 5.302, 7.835], [6.892, 7.605, 7.137], [7.008, 3.807, 7.259], [8.591, 8.362, 2.844], [0.71, 5.335, 8.151], [0.473, 0.448, 5.555], [7.7, 2.086, 5.539], [5.245, 1.572, 5.214]]}}, "structure_relaxed_by_dft": {"cubic_cell_side_angstrom": 9.199, "positions_angstrom": {"B": [[3.281, 8.958, 6.53], [5.698, 2.917, 7.163], [0.91, 6.06, 2.375], [2.738, 0.79, 2.118], [3.552, 2.217, 2.79], [8.028, 4.478, 0.785], [8.964, 0.705, 2.535], [0.231, 2.533, 7.508], [0.727, 7.775, 3.257], [2.146, 7.427, 0.213], [3.239, 4.538, 8.239], [3.619, 0.266, 0.664], [0.461, 4.454, 4.958], [7.004, 5.187, 2.058], [5.288, 2.326, 2.288], [2.099, 7.442, 2.153], [6.183, 7.014, 2.066], [3.413, 7.547, 3.39], [3.795, 5.477, 5.348], [2.098, 8.849, 3.239], [3.686, 3.116, 9.155], [2.507, 2.708, 1.448], [4.587, 0.256, 5.216], [0.013, 2.217, 9.147], [9.041, 5.918, 5.324], [6.317, 4.34, 0.619], [0.89, 1.205, 6.608], [8.226, 2.416, 2.51], [1.128, 3.615, 1.831], [4.479, 0.772, 2.321], [1.189, 6.992, 5.341], [2.565, 6.35, 6.379], [1.254, 8.638, 4.824], [3.763, 3.676, 5.346], [0.959, 3.392, 6.199], [4.074, 7.947, 9.029], [5.473, 7.128, 0.433], [7.02, 6.839, 8.496], [2.537, 1.211, 6.897], [5.688, 5.601, 8.874], [6.899, 8.08, 0.74], [4.574, 8.845, 3.6], [2.72, 6.678, 4.699], [1.525, 4.306, 3.445], [2.789, 2.935, 4.099], [2.369, 6.023, 1.342], [2.006, 5.637, 8.909], [4.072, 6.006, 3.705], [5.342, 6.33, 4.982], [2.156, 1.277, 0.596], [7.195, 4.823, 8.449], [8.683, 5.956, 1.469], [0.962, 5.661, 6.626], [5.404, 5.626, 1.388], [8.228, 1.205, 1.085], [2.576, 4.375, 6.608], [3.031, 7.532, 7.558], [8.657, 1.335, 4.958], [4.035, 3.441, 1.677], [3.904, 5.117, 2.056], [0.993, 5.934, 4.048], [5.753, 8.127, 4.806], [5.221, 7.281, 3.398], [8.511, 7.33, 0.372], [3.312, 4.511, 3.779], [5.575, 1.223, 0.799], [6.328, 2.309, 4.838], [7.94, 2.743, 6.829], [5.368, 2.98, 0.671], [7.859, 7.405, 1.956], [3.201, 1.569, 8.424], [2.78, 4.443, 0.775], [2.393, 2.615, 5.783], [3.073, 8.58, 4.745], [4.53, 0.408, 8.417], [8.586, 5.761, 8.876], [4.987, 2.077, 8.455], [1.02, 2.882, 4.377], [0.547, 0.543, 0.453], [5.582, 7.79, 6.458], [1.402, 1.482, 8.202]], "C": [[6.42, 2.817, 3.297], [8.903, 3.208, 1.188], [0.624, 8.2, 9.121], [9.184, 1.838, 3.604], [6.946, 0.482, 0.511], [7.063, 4.072, 3.207], [4.479, 8.352, 7.425], [5.08, 2.897, 5.757]], "H": [[7.615, 7.128, 6.459], [7.691, 4.294, 4.078], [4.973, 4.777, 7.1], [6.904, 4.421, 6.372], [6.287, 5.598, 4.945], [7.064, 0.566, 8.612], [0.61, 4.394, 8.086], [7.999, 8.432, 3.761], [7.966, 6.381, 5.154], [0.576, 8.222, 8.013], [6.914, 8.428, 4.753], [7.383, 8.52, 7.251], [4.271, 6.138, 7.482]], "N": [[4.601, 5.264, 7.914], [6.977, 7.581, 7.13], [6.963, 3.863, 7.239], [8.581, 8.372, 2.91], [0.681, 5.433, 8.135], [0.338, 0.371, 5.591], [7.604, 2.07, 5.638], [5.171, 1.513, 5.366]]}}, "run_times": ["melt and quenches on learned NEPs in LAMMPS, and an anneal on PET-MAD-S 1.6, 6 runs (107 to 110 atoms): 6,403 to 7,460 s each on 4 vCPUs (AMD EPYC).", "r²SCAN+rVV10 relaxation in VASP, 6 runs (107 to 110 atoms): 399 to 1,043 s each on 16 vCPUs (AMD EPYC, Intel Xeon).", "r²SCAN response to a field in VASP, with no result: 45 s on 16 vCPUs (AMD EPYC).", "r²SCAN+rVV10 elastic constants in VASP, 6 runs (107 to 110 atoms): 652 to 1,230 s each on 16 vCPUs (AMD EPYC, Intel Xeon).", "HSE06 levels in VASP, 4 runs (108 to 110 atoms): 35 to 61 s each on 16 vCPUs (Intel Xeon).", "r²SCAN optical spectrum in VASP, 4 runs (108 to 110 atoms): 203 to 260 s each on 16 vCPUs (AMD EPYC, Intel Xeon).", "r²SCAN response to a field in VASP, 3 runs (108 to 109 atoms): 586 to 1,269 s each on 16 vCPUs (AMD EPYC, Intel Xeon).", "r²SCAN+rVV10 force constants in VASP, 3 runs (108 to 109 atoms): 448 to 563 s each on 16 vCPUs (AMD EPYC)."]}